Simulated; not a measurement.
{"formula": "TiSb2", "space_group": "I4/mcm", "property": "phonon-limited electrical resistivity", "method": {"name": "Harmonic phonons and their coupling to the electrons by linear response in PBEsol, with spin–orbit coupling, and then the Boltzmann equation, whose result our own script scales to the converged plasma energy", "program": "dft", "known_error": "In our tests on 16 heavy metals it gave 0.6 to 1.3 times the measured resistivities, and typically 0.85 times."}, "notes": ["The mesh of phonons stands for a supercell 11 Å wide. The electrons' smearing of 0.4 eV, with which the phonons were calculated, can hide a weak charge-density wave. For the sums over the Fermi surface, the phonons and their coupling were interpolated onto a much denser mesh.", "The resistivity that is given without an axis is the inverse of the conductivity's mean over directions, the mean free path is a mean too, and the plasma energy a root mean square.", "In our tests on 19 superconductors, which were without spin–orbit coupling, λ in PBEsol missed the value inferred from experiment by a factor of 1.4 on average.", "It's in PBEsol since we don't run r²SCAN's linear response with spin–orbit coupling."], "caution": "Some of these results are doubtful; see the notes after them.", "values": {"resistivity_300K_microohm_cm": 49, "resistivity_by_axis_300K_microohm_cm": {"a": 54, "c": 41}, "resistivity_rise_300K_percent_per_K": 0.37, "resistivity_77K_microohm_cm": 7.7, "resistivity_of_8nm_wire_along_best_of_three_axes_300K_microohm_cm": 91, "current_weighted_mean_free_path_300K_nm": 15, "drude_lifetime_300K_fs": 39, "electronic_thermal_conductivity_by_wiedemann_franz_300K_W_per_m_K": 15, "plasma_energy_eV": 1.6, "plasma_energy_by_axis_eV": {"a": 1.5, "c": 1.7}, "root_mean_square_fermi_speed_1e6_m_per_s": 0.33, "states_of_both_spins_at_fermi_level_per_eV_per_atom": 0.2, "electron_phonon_coupling_lambda": 0.1, "transport_electron_phonon_coupling": 0.11, "phonon_energy_below_which_half_of_the_transport_coupling_lies_meV": 15, "phonon_energy_below_which_half_of_the_resistivity_at_77K_lies_meV": 12}, "structure": {"cell": {"a": 6.695, "c": 5.804}, "sites": [["Ti", "4a", 0, 0, 0.25], ["Sb", "8h", 0.1518, 0.6518, 0]], "relaxed_in": "r²SCAN", "starting_structure": "a measured one from the Crystallography Open Database"}, "ground_state": {"method": "r²SCAN", "program": "dft", "energy_above_hull_meV_per_atom": 0, "magnetic_order": "none"}, "notes_on_the_results": {"notes": ["The values aren't for the structure given, but for the one to which it relaxes again in PBEsol without spin–orbit coupling, where its volume is 3.3% smaller.", "In μΩ cm, the resistivity is 1207 times the transport coupling, λ_tr, over the square of the plasma energy in eV, times 0.95 for how fully 300 K excites the phonons, and times 1.03 for the rest: the current favours the states that scatter least, and the bands change within kT of the Fermi level. The rise with temperature and the value at 77 K are by Ziman's formula, which at 77 K lay 10 to 80% above the full Boltzmann equation in our tests.", "The wire is a square one along c, the best of three directions at right angles, whose walls scatter every electron diffusely. Wires in other directions may differ: in our two tests on cubic metals, they gave up to 7% more in NiAl, and about twice as much in ReO₃.", "The mean free path isn't scaled to the converged plasma energy, and its convergence with the mesh for the Fermi surface wasn't checked. With an eighth of the points on the mesh for the Fermi surface, the resistivity comes out 3% higher, and changes by up to 4% along single directions, and the wire's differs by 2%. The full mesh's density of states is within 3% of the converged one. The phonons' own mesh wasn't refined. At q = (0.5, 0, 0.5) in the reciprocal axes of the cell that is given, where a distortion would double the primitive cell, the phonons are merely interpolated, so an instability there could be missed.", "The remaining notes are on the crystal's structure and ground state.", "Learned potentials relaxed some other structures of this formula and put them higher, and DFT didn't calculate them, so one may still be lower."]}, "run_times": {"this_property": ["PBEsol single point, 2 runs (6 atoms): 5 s (4×4×4 k-mesh) and 6 s (9×9×9 k-mesh) on 4 vCPUs (Intel Xeon).", "PBEsol relaxation (6 atoms, 7×7×7 k-mesh, 6 steps): 10 s on 4 vCPUs (Intel Xeon Platinum 8488C).", "PBEsol+SOC DFPT electron–phonon coupling with its ground state, Boltzmann resistivity and Eliashberg equations (6 atoms, 432 k-points, 16-point q-mesh, 8,192-point fine k- and q-mesh): 6.1 h on 60 vCPUs (Intel Xeon).", "Together these used 365 vCPU-hours."]}}